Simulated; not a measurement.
{"formula": "Lu3Al5O12", "space_group": "Ia-3d", "property": "Raman spectrum", "method": {"name": "harmonic modes at Γ, from force constants and Born charges by perturbation theory in r²SCAN", "program": "The DFT code, with our own scripts for the modes and their symmetries", "known_error": "In our tests on 40 insulators, half of 110 measured Raman lines were met within 1.4%, and nine in ten within 7%."}, "notes": ["Only a few kinds of bond are examined in naming a mode's motion, so it may also stretch others.", "The remaining notes are on the crystal's structure and ground state.", "The gap in r²SCAN is typically 20 to 30% too narrow, by our tests."], "structure": {"cell": {"a": 11.898}, "sites": [["Lu", "24c", 0.125, 0, 0.25], ["Al", "16a", 0, 0, 0], ["Al", "24d", 0.375, 0, 0.25], ["O", "96h", 0.0298, 0.0522, 0.6495]], "relaxed_in": "r²SCAN", "starting_structure": "a calculated one from the Materials Project"}, "values": {"lines_allowed_by_symmetry": 25, "strongest_line_cm-1": null, "strongest_line_percent_of_area": null, "strongest_line_efficiency_1e-9_per_cm_per_sr": null, "total_efficiency_1e-9_per_cm_per_sr": null, "lines": [{"frequency_cm-1": 100, "symmetry": "T2g", "kinetic_energy_and_motion": "Lu 97%"}, {"frequency_cm-1": 124, "symmetry": "Eg", "kinetic_energy_and_motion": "Lu 86%"}, {"frequency_cm-1": 153, "symmetry": "T2g", "kinetic_energy_and_motion": "Lu 96%"}, {"frequency_cm-1": 233, "symmetry": "T2g", "kinetic_energy_and_motion": "O 64%, Al 34%"}, {"frequency_cm-1": 257, "symmetry": "T2g", "kinetic_energy_and_motion": "O 73%, Al 25%"}, {"frequency_cm-1": 289, "symmetry": "T2g", "kinetic_energy_and_motion": "O 75%, Al 25%"}, {"frequency_cm-1": 312, "symmetry": "Eg", "kinetic_energy_and_motion": "O 97%"}, {"frequency_cm-1": 327, "symmetry": "Eg", "kinetic_energy_and_motion": "O 75%, Al 16%"}, {"frequency_cm-1": 374, "symmetry": "A1g", "kinetic_energy_and_motion": "O 100%"}, {"frequency_cm-1": 374, "symmetry": "T2g", "kinetic_energy_and_motion": "O 52%, Al 48%"}, {"frequency_cm-1": 393, "symmetry": "Eg", "kinetic_energy_and_motion": "O 92%"}, {"frequency_cm-1": 414, "symmetry": "T2g", "kinetic_energy_and_motion": "O 95%"}, {"frequency_cm-1": 441, "symmetry": "T2g", "kinetic_energy_and_motion": "O 71%, Al 29%"}, {"frequency_cm-1": 475, "symmetry": "T2g", "kinetic_energy_and_motion": "O 92%"}, {"frequency_cm-1": 522, "symmetry": "Eg", "kinetic_energy_and_motion": "O 90%"}, {"frequency_cm-1": 536, "symmetry": "Eg", "kinetic_energy_and_motion": "O 82%, Al 17%"}, {"frequency_cm-1": 549, "symmetry": "T2g", "kinetic_energy_and_motion": "O 96%"}, {"frequency_cm-1": 565, "symmetry": "A1g", "kinetic_energy_and_motion": "O 100%"}, {"frequency_cm-1": 601, "symmetry": "T2g", "kinetic_energy_and_motion": "O 82%, Al 17%"}, {"frequency_cm-1": 715, "symmetry": "T2g", "kinetic_energy_and_motion": "O 66%, Al 34%; stretches Al–O"}, {"frequency_cm-1": 726, "symmetry": "Eg", "kinetic_energy_and_motion": "O 100%; stretches Al–O"}, {"frequency_cm-1": 742, "symmetry": "T2g", "kinetic_energy_and_motion": "O 60%, Al 40%; stretches Al–O"}, {"frequency_cm-1": 779, "symmetry": "Eg", "kinetic_energy_and_motion": "O 56%, Al 44%; stretches Al–O"}, {"frequency_cm-1": 799, "symmetry": "A1g", "kinetic_energy_and_motion": "O 100%; stretches Al–O"}, {"frequency_cm-1": 874, "symmetry": "T2g", "kinetic_energy_and_motion": "O 68%, Al 32%; stretches Al–O"}], "optical_modes_by_where_symmetry_allows_them": {"Raman": "3A1g + 8Eg + 14T2g", "infrared": "17T1u", "neither Raman nor infrared": "5A1u + 5A2g + 5A2u + 10Eu + 14T1g + 16T2u"}, "mean_electronic_permittivity": 3.43}, "ground_state": {"method": "r²SCAN", "program": "dft", "energy_above_hull_meV_per_atom": 0, "magnetic_order": "none"}, "notes_on_the_results": {"notes": ["The lines' areas aren't calculated. They are calculated only for cells of up to 600 valence electrons, semicore shells included, and this one has 648.", "A separate calculation of its harmonic spectrum, by frozen waves, found no imaginary mode at its own wavevectors."]}, "run_times": {"this_property": ["r²SCAN DFPT Γ-point phonons, permittivity and Born charges with their ground state (80 atoms, 3×3×3 k-mesh, further k-points of its own for the field's response): 3.8 min on 16 vCPUs (AMD EPYC)."]}}